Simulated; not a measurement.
{"formula": "HoAgSn", "space_group": "P6_3mc", "property": "electric field gradients and quadrupole couplings", "method": {"name": "r²SCAN", "program": "our DFT code", "known_error": "In our tests on 74 crystals, 83 quadrupole couplings of various elements lay typically 10% from the measured ones, and within 25% four times in five, though small ones can be far off."}, "notes": ["The gradients are for atoms at rest. Vzz is the tensor's principal value of largest size.", "Spin–orbit coupling is left out, which can move the gradients at and beside Sn. In our tests it moved some heavy elements' by next to nothing, and Bi's in Bi₂Se₃ by over half.", "In our tests on five metals of lanthanides with 4f in the core, each relaxed in both codes, our DFT code's and VASP's gradients at atoms other than the lanthanide and Pt differed by up to a quarter, and small ones and their asymmetries by more.", "The remaining notes are on the crystal's structure and ground state.", "Ho is calculated as trivalent, with its 4f electrons held in the core, so their moment and levels are left out. Its PAW file is pslibrary's, regenerated with an added f projector that was set by agreement with VASP.", "The ground state's values with spin–orbit coupling are our DFT code's without it, plus the changes that VASP finds in r²SCAN, since our DFT code can't add it with our PAW files that hold 4f electrons in the core."], "caution": "Some of these results are doubtful; see the notes after them.", "structure": {"cell": {"a": 4.684, "c": 7.384}, "sites": [["Ho", "2a", 0, 0, 0], ["Ag", "2b", "1/3", "2/3", 0.1812], ["Sn", "2b", "1/3", "2/3", 0.7793]], "relaxed_in": "r²SCAN", "starting_structure": "a calculated one from the Materials Project"}, "values": {"sites": {"Ho": {"Vzz_1e21_V_per_m2": null}, "Ag": {"Vzz_1e21_V_per_m2": 1.18, "asymmetry": 0.0, "Vzz_axis": "along c (towards a neighbouring Sn)"}, "Sn": {"Vzz_1e21_V_per_m2": 5.85, "asymmetry": 0.0}}}, "ground_state": {"method": "r²SCAN", "program": "our DFT code", "energy_above_hull_meV_per_atom": 0, "magnetic_order_without_4f_moments": "none"}, "notes_on_the_results": {"notes": ["In 10²¹ V/m², Vzz comes out as −3.47 (asymmetry 0.00) at Ho. That isn't given as a value, since the 4f electrons are frozen as a round shell, which leaves out their own gradient.", "By Löwdin's projections, Ag's d orbitals hold 9.74 electrons, and dxy + dx²−y² − (dxz + dyz)/2 − dz² is −0.04, with z along the axis of Vzz. These counts move charge from anions to cations, so they compare only between sites with like neighbours, and to about 0.03 electron. A positive imbalance makes Vzz more positive, but uneven p orbitals, which aren't counted, often outweigh it.", "At Sn, a coarser mesh of k-points may change the gradient by up to a quarter, or by 0.04 × 10²¹ V/m² where it is small.", "The remaining notes are on the crystal's structure and ground state.", "Learned potentials relaxed some other structures of this formula and put them higher, and DFT didn't calculate them, so one may still be lower."]}, "run_times": {"this_property": ["Our DFT code, r²SCAN single point with electric field gradients, 2 runs (6 atoms): 37 s (1,764 k-points) and 46 s (3,300 k-points) on 4 vCPUs (AMD EPYC).", "Our DFT code, r²SCAN single point (6 atoms, 847 k-points): 20 s on 4 vCPUs (AMD EPYC).", "Together these used 6.9 vCPU-minutes."]}}